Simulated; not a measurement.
{"material": "amorphous SiO₂/largely crystalline HfO₂ with an oxide layer of 50% Cs and 50% Te", "family": "dipole layers between amorphous silica and largely crystalline hafnia", "design": {"dopant": "Te", "codopant": "Cs", "share": 50}, "added_cations_1e14_per_cm2": {"Cs": 3.63, "Te": 3.63}, "method": "Learned potentials made this structure. NEP89 quenched the two films, and PET-MAD relaxed them, and then, with every mass set to 25 u, melted the middle of the stack at 5000 K, held it at 3200 K for 4.5 ps, cooled it to 1400 K in 9 ps and then to 100 K, and relaxed it. r²SCAN at 500 eV (PAW, Γ point, dipole correction) then relaxed it for up to 12 steps, towards 0.12 eV/Å. Atoms tagged 0 stayed where the potentials put them, and those tagged 2 moved as one body. The undoped stacks' and crystalline oxides' values were calculated beforehand in the DFT code, with the same PAW files. A threshold shift is the vacuum step of a blank, which is the same stack with a layer of HfO₂, less this stack's.", "check_against_measurements": "This method missed its check: for six elements, differences between mean shifts were 0.32 V off, where 0.25 was allowed and predicting no change gives 0.44. That supports a large change's direction, and not its size. The other quantities are unchecked. No measured shift was compared for Cs. No measured shift was compared for Te.", "limits": "There is no silicon channel, gate metal or fixed charge, and the layer was put at the interface by hand. The potentials have no explicit long-range electrostatics. PET-MAD's energies favour large dipoles more than r²SCAN's do, so it probably exaggerates differences between layers. The slab's free faces can set its gap. The melt's height is fixed by an assumed volume for each oxide, which the added thickness mostly repeats.", "note": "This is one small glass. Its step scatters from glass to glass by 0.6 to 1.2 V, depending on the layer, so only the mean of many is a prediction. A state's shares are as the DFT code divides it among the atoms, and another division would give other shares.", "zero_of_the_shifts": "The blank only adds HfO₂ to HfO₂, which should shift nothing, yet its vacuum step lies 0.26 ± 0.05 V from that of the stack with no layer, for an unknown cause. So the zero of these shifts is unsure by about that much, and those from the blank were mostly more negative than the measured ones.", "threshold_shift_of_all_cells_V": {"mean": -1.445, "standard_error": 0.093, "cells": 127, "mean_from_the_stack_with_no_layer": -1.183}, "r2SCAN": {"vacuum_step_hafnia_less_silica_eV": 2.337, "slab_gap_eV": 1.906, "highest_filled_state_shares": {"O": 0.95, "Si": 0.0, "Hf": 0.05, "Te": 0.0, "Cs": 0.0}, "lowest_empty_state_shares": {"O": 0.71, "Si": 0.27, "Hf": 0.0, "Te": 0.0, "Cs": 0.01}, "threshold_shift_V": -3.926, "largest_force_left_eV_per_angstrom": 0.089, "dopants": {"Cs": {"effective_coordination_number": 5.7, "oxygen_bond_angstrom": 3.066, "share_of_its_oxygens_on_Si": 0.16, "share_of_its_oxygens_on_Hf": 0.63}, "Te": {"effective_coordination_number": 3.17, "oxygen_bond_angstrom": 1.891, "share_of_its_oxygens_on_Si": 0.0, "share_of_its_oxygens_on_Hf": 0.67}}, "Si_O_Si_bridges": 48, "oxygens_on_one_Si": 0, "O_O_bonds": 0}, "structure_from_the_learned_potentials": {"cell_angstrom": [10.5, 10.5, 30.0], "elements": "O Si O O Si O O O O O O O Si Si O O Si Si O O Si O O O O O O Si Si O Si Si O Si Si Si O Si O O O Si Si O O O O O Si Si O O Si Si O O O O O O Si O O O O Si O O O O Si O O O O Hf O O Hf O O O O O O O Hf O O O O O O Hf O O O O Hf O O O Hf Hf O O Hf Hf O O O O O O O O Hf O Hf O Hf Hf O Hf O Hf O Hf O Hf Hf O Hf O O Hf O Hf Hf O O Hf O Hf Te O O Te O O O Cs O Te O Cs O O O Cs Te Cs", "tags": "111010100010011100000100100111111011000101011111000100100001010010110010122222112211112221212122112212111122211111121222122221212111212122211211111111111111111111", "positions_angstrom": [[2.471, 5.387, 10.107], [1.932, 8.122, 11.749], [10.246, 1.921, 10.909], [10.174, 3.996, 5.07], [6.006, 1.614, 11.63], [6.128, 1.006, 5.548], [5.672, 1.533, 10.047], [4.032, 7.667, 8.171], [0.287, 7.834, 7.386], [8.171, 8.088, 7.735], [5.259, 0.28, 12.266], [9.475, 1.37, 5.461], [5.433, 10.312, 6.442], [3.202, 4.133, 9.348], [9.806, 8.418, 9.71], [8.934, 10.168, 11.402], [9.619, 8.668, 8.136], [2.504, 10.096, 6.704], [2.319, 4.42, 5.448], [2.261, 8.677, 5.902], [0.765, 8.012, 5.841], [6.849, 7.049, 9.773], [1.303, 0.606, 6.331], [10.314, 9.224, 5.23], [8.36, 7.582, 11.814], [5.412, 8.695, 6.124], [7.575, 3.194, 5.372], [2.279, 5.231, 11.722], [4.689, 9.338, 11.714], [4.665, 4.111, 10.088], [6.832, 7.072, 11.378], [8.774, 1.165, 10.828], [10.223, 4.178, 9.668], [4.936, 7.294, 6.867], [5.088, 4.435, 11.638], [0.688, 3.212, 10.511], [6.409, 2.52, 7.674], [6.594, 1.3, 8.735], [6.242, 6.45, 7.314], [2.11, 2.907, 9.712], [8.523, 5.543, 8.294], [9.488, 8.667, 11.267], [10.264, 0.127, 6.115], [8.12, 1.189, 9.337], [1.184, 4.003, 11.882], [3.2, 8.99, 12.387], [6.268, 5.571, 11.81], [5.772, 8.156, 11.993], [9.132, 2.937, 5.778], [0.816, 5.0, 5.702], [6.099, 10.469, 7.925], [2.235, 8.058, 10.166], [6.217, 2.586, 6.049], [9.75, 4.507, 8.168], [1.822, 6.626, 12.369], [9.269, 3.171, 7.382], [0.504, 5.069, 7.3], [4.152, 6.164, 5.99], [0.719, 6.55, 5.138], [4.436, 9.416, 10.122], [3.755, 4.588, 6.221], [3.715, 4.883, 12.396], [2.544, 9.824, 8.296], [3.454, 4.271, 7.785], [0.44, 8.702, 12.018], [7.463, 6.754, 8.307], [5.451, 2.985, 12.29], [7.622, 1.748, 11.825], [3.888, 0.28, 6.301], [4.923, 3.544, 5.722], [3.322, 8.718, 9.164], [9.679, 10.195, 7.578], [1.055, 9.459, 19.21], [2.729, 2.415, 22.91], [0.003, 2.407, 23.105], [4.133, 7.656, 23.4], [2.761, 0.658, 24.861], [8.013, 0.659, 24.862], [10.262, 4.011, 19.493], [6.302, 9.357, 19.162], [10.497, 5.903, 23.109], [8.007, 4.158, 24.876], [1.314, 4.321, 20.809], [9.044, 9.444, 19.275], [6.597, 7.656, 21.025], [6.292, 5.932, 19.228], [9.38, 4.154, 23.4], [2.757, 4.155, 24.871], [0.322, 0.652, 24.92], [3.744, 5.638, 19.277], [2.72, 5.901, 22.913], [3.818, 9.47, 19.359], [7.97, 5.901, 22.915], [7.741, 5.924, 20.771], [7.98, 2.417, 22.915], [0.004, 9.402, 23.101], [6.34, 2.39, 19.31], [3.883, 7.602, 21.183], [1.471, 2.406, 24.493], [8.01, 7.654, 24.866], [1.289, 7.627, 20.953], [5.568, 7.661, 24.93], [5.129, 7.719, 19.514], [10.377, 0.676, 19.556], [5.051, 3.976, 17.431], [9.118, 4.122, 21.256], [4.133, 4.158, 23.4], [6.722, 2.409, 24.497], [5.25, 9.406, 23.108], [9.033, 2.397, 19.331], [9.118, 0.656, 21.251], [9.247, 5.882, 19.336], [9.124, 7.682, 21.197], [3.868, 4.161, 21.286], [6.578, 0.604, 21.029], [0.318, 7.655, 24.925], [5.172, 4.065, 19.592], [5.573, 0.658, 24.923], [9.385, 7.652, 23.397], [5.566, 4.158, 24.929], [7.703, 9.388, 20.782], [4.139, 0.659, 23.396], [2.758, 7.654, 24.868], [6.717, 5.907, 24.5], [5.254, 2.41, 23.107], [7.698, 2.385, 20.828], [5.246, 5.909, 23.114], [2.424, 9.433, 20.788], [2.728, 9.405, 22.912], [2.456, 5.96, 20.831], [10.321, 7.774, 19.414], [8.358, 2.495, 15.97], [1.47, 9.402, 24.492], [1.06, 2.38, 19.302], [7.98, 9.405, 22.913], [2.463, 2.424, 20.791], [0.316, 4.153, 24.926], [9.39, 0.654, 23.395], [6.72, 9.406, 24.494], [3.857, 0.678, 21.27], [1.462, 6.399, 18.741], [1.466, 5.902, 24.497], [3.302, 2.343, 15.706], [5.119, 0.676, 19.554], [5.049, 2.445, 16.289], [10.307, 4.024, 17.39], [1.337, 0.655, 21.058], [0.108, 7.483, 15.57], [4.184, 7.409, 17.549], [10.287, 0.919, 17.419], [3.829, 2.393, 19.367], [7.613, 5.39, 16.676], [0.229, 9.194, 14.936], [2.891, 6.034, 17.456], [6.622, 4.181, 21.05], [2.564, 10.042, 16.789], [9.883, 7.735, 17.285], [1.952, 7.203, 16.023], [5.122, 0.903, 17.408], [7.763, 10.011, 16.583], [10.161, 2.452, 16.317], [1.891, 1.218, 13.476]]}, "structure_after_r2SCAN": {"cell_angstrom": [10.5, 10.5, 30.0], "elements": "O Si O O Si O O O O O O O Si Si O O Si Si O O Si O O O O O O Si Si O Si Si O Si Si Si O Si O O O Si Si O O O O O Si Si O O Si Si O O O O O O Si O O O O Si O O O O Si O O O O Hf O O Hf O O O O O O O Hf O O O O O O Hf O O O O Hf O O O Hf Hf O O Hf Hf O O O O O O O O Hf O Hf O Hf Hf O Hf O Hf O Hf O Hf Hf O Hf O O Hf O Hf Hf O O Hf O Hf Te O O Te O O O Cs O Te O Cs O O O Cs Te Cs", "tags": "111010100010011100000100100111111011000101011111000100100001010010110010122222112211112221212122112212111122211111121222122221212111212122211211111111111111111111", "positions_angstrom": [[2.481, 5.383, 10.109], [1.928, 8.121, 11.765], [10.25, 1.902, 10.876], [10.174, 3.996, 5.07], [6.015, 1.601, 11.633], [6.128, 1.006, 5.548], [5.677, 1.53, 10.04], [4.032, 7.667, 8.171], [0.287, 7.834, 7.386], [8.171, 8.088, 7.735], [5.295, 0.255, 12.25], [9.475, 1.37, 5.461], [5.433, 10.312, 6.442], [3.204, 4.128, 9.358], [9.802, 8.406, 9.703], [8.916, 10.149, 11.362], [9.619, 8.668, 8.136], [2.504, 10.096, 6.704], [2.319, 4.42, 5.448], [2.261, 8.677, 5.902], [0.765, 8.012, 5.841], [6.839, 7.046, 9.76], [1.303, 0.606, 6.331], [10.314, 9.224, 5.23], [8.351, 7.562, 11.792], [5.412, 8.695, 6.124], [7.575, 3.194, 5.372], [2.284, 5.22, 11.732], [4.682, 9.332, 11.722], [4.672, 4.106, 10.079], [6.825, 7.057, 11.373], [8.778, 1.154, 10.815], [10.233, 4.162, 9.654], [4.936, 7.294, 6.867], [5.094, 4.419, 11.639], [0.697, 3.195, 10.516], [6.409, 2.52, 7.674], [6.594, 1.3, 8.735], [6.242, 6.45, 7.314], [2.11, 2.903, 9.691], [8.523, 5.543, 8.294], [9.481, 8.651, 11.271], [10.264, 0.127, 6.115], [8.122, 1.185, 9.314], [1.184, 3.998, 11.87], [3.197, 8.989, 12.384], [6.28, 5.553, 11.79], [5.755, 8.132, 11.968], [9.132, 2.937, 5.778], [0.816, 5.0, 5.702], [6.099, 10.469, 7.925], [2.229, 8.058, 10.17], [6.217, 2.586, 6.049], [9.75, 4.507, 8.168], [1.835, 6.62, 12.36], [9.269, 3.171, 7.382], [0.504, 5.069, 7.3], [4.152, 6.164, 5.99], [0.719, 6.55, 5.138], [4.433, 9.415, 10.121], [3.755, 4.588, 6.221], [3.726, 4.876, 12.384], [2.544, 9.824, 8.296], [3.454, 4.271, 7.785], [0.428, 8.684, 12.012], [7.463, 6.754, 8.307], [5.467, 2.976, 12.274], [7.63, 1.743, 11.8], [3.888, 0.28, 6.301], [4.923, 3.544, 5.722], [3.317, 8.715, 9.18], [9.679, 10.195, 7.578], [0.883, 9.754, 19.611], [2.532, 2.7, 23.305], [-0.194, 2.692, 23.5], [3.936, 7.941, 23.795], [2.564, 0.943, 25.256], [7.816, 0.943, 25.256], [10.072, 4.297, 19.91], [6.136, 9.638, 19.548], [10.3, 6.188, 23.504], [7.81, 4.442, 25.271], [1.126, 4.631, 21.19], [8.874, 9.734, 19.661], [6.403, 7.939, 21.414], [6.112, 6.209, 19.602], [9.183, 4.438, 23.795], [2.56, 4.44, 25.266], [0.125, 0.937, 25.315], [3.553, 5.907, 19.643], [2.523, 6.186, 23.308], [3.642, 9.743, 19.757], [7.773, 6.186, 23.31], [7.556, 6.206, 21.162], [7.783, 2.702, 23.31], [-0.194, 9.686, 23.496], [6.16, 2.67, 19.669], [3.692, 7.875, 21.562], [1.274, 2.691, 24.888], [7.813, 7.939, 25.261], [1.09, 7.908, 21.345], [5.371, 7.946, 25.325], [4.964, 8.009, 19.922], [10.2, 0.967, 19.967], [4.782, 4.204, 17.773], [8.919, 4.419, 21.638], [3.936, 4.442, 23.795], [6.525, 2.694, 24.892], [5.052, 9.691, 23.503], [8.848, 2.682, 19.718], [8.922, 0.939, 21.635], [9.07, 6.177, 19.706], [8.928, 7.97, 21.571], [3.678, 4.446, 21.665], [6.384, 0.891, 21.419], [0.121, 7.94, 25.32], [4.976, 4.334, 19.984], [5.376, 0.942, 25.318], [9.188, 7.937, 23.792], [5.369, 4.442, 25.324], [7.527, 9.676, 21.178], [3.942, 0.944, 23.791], [2.561, 7.939, 25.262], [6.52, 6.191, 24.895], [5.057, 2.695, 23.502], [7.506, 2.667, 21.22], [5.049, 6.194, 23.509], [2.241, 9.722, 21.193], [2.53, 9.69, 23.307], [2.277, 6.255, 21.237], [10.147, 8.068, 19.812], [8.573, 2.805, 16.003], [1.272, 9.687, 24.887], [0.879, 2.677, 19.691], [7.782, 9.69, 23.308], [2.279, 2.715, 21.192], [0.118, 4.438, 25.321], [9.193, 0.938, 23.79], [6.523, 9.691, 24.889], [3.66, 0.956, 21.656], [1.317, 6.756, 19.092], [1.269, 6.186, 24.892], [3.376, 2.449, 15.798], [4.933, 0.952, 19.964], [4.978, 2.662, 16.682], [10.148, 4.347, 17.799], [1.144, 0.947, 21.454], [-0.047, 7.689, 15.938], [4.006, 7.69, 17.917], [10.144, 1.222, 17.797], [3.644, 2.662, 19.763], [7.463, 5.591, 17.102], [0.08, 9.312, 15.087], [2.733, 6.313, 17.852], [6.424, 4.461, 21.426], [2.384, 10.271, 17.24], [9.76, 8.127, 17.61], [1.789, 7.455, 16.336], [4.91, 1.14, 17.795], [7.662, 10.356, 17.016], [10.252, 2.777, 16.733], [1.622, 1.124, 13.963]]}, "run_times": ["melt and quench of 2 cells with the learned potential PET-MAD, 64 runs (162 atoms): 2,031 to 5,428 s each on 4 vCPUs (AMD EPYC, Intel Xeon).", "r²SCAN relaxation, 127 runs (162 atoms): 138 to 1,164 s each on 16 vCPUs (AMD EPYC, Intel Xeon).", "HSE06 single point, 4 runs (162 atoms): 661 to 1,314 s each on 16 vCPUs (AMD EPYC, Intel Xeon)."]}